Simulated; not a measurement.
{"formula": "Si(CN2)2", "space_group": "Pn-3m", "property": "point defect", "of": {"defect": "As on Si's site"}, "method": {"name": "r²SCAN supercell at one k-point, searched from several starting structures in PBEsol, corrected for its size, and set against HSE06's band edges", "program": "VASP 6.6.1, with our DFT code for the band edges and the permittivity, and pydefect 0.10.1 for the correction", "known_error": "Twenty donors' levels were 0.15 eV from measured ones on average, but the seven deeper than 0.1 eV were 0.4 off and the worst 1.4; formation energies were 0.5 eV off for Schottky and Frenkel pairs, nearly all in halides, and a like calculation of neutral oxygen vacancies was 0.8 eV off."}, "notes": ["Only the nearest neighbours are listed, so longer bonds may be left out.", "The remaining notes are on the crystal's structure and ground state.", "The gap in r²SCAN is typically 20 to 30% too narrow, by our tests."], "caution": "Some of these results are doubtful; see the notes after them.", "structure": {"origin_choice": 2, "cell": {"a": 6.641}, "sites": [["Si", "2a", 0.25, 0.25, 0.25], ["C", "4b", 0, 0, 0], ["N", "8e", 0.1043, 0.1043, 0.1043]], "relaxed_in": "r²SCAN", "starting_structure": "a calculated one from the Materials Project"}, "values": {"stable_charges": null, "transition_levels": null, "formation_energy_with_fermi_level_at_valence_band_top_eV": null, "formation_energy_with_fermi_level_in_mid_gap_eV": null}, "ground_state": {"method": "r²SCAN", "program": "our DFT code", "energy_above_hull_meV_per_atom": 222, "magnetic_order": "none"}, "notes_on_the_results": {"notes": ["The perfect crystal gains by a distortion that a defect or a carrier set off in another calculation, so it is probably unstable at 0 K, and these numbers are for the undistorted form.", "Charges from +1 to −3 were calculated, in a supercell of 56 atoms whose images lie 11.5 Å apart. There, at one mean-value k-point, away from Γ, VASP relaxed 15 defect structures with PBEsol, and then, with r²SCAN, the best at each charge that the defect held. A relaxation stops, often at its first step in the second functional, once it is predicted to gain under 4 meV more in the first or 8 meV in the second, and that gain is counted. One that runs out of steps may have up to 50 meV left. The size correction (after Kumagai and Oba) uses a static permittivity of 4.5.", "The band edges are HSE06's, by our DFT code, 5.6 eV apart. Aligned by the mean electrostatic potential, HSE06's valence-band top lies 0.55 eV below r²SCAN's, and its conduction-band bottom 0.19 eV above r²SCAN's, whose gap is 4.82 eV with the supercell's settings. Unless it is said below, a deep level stays put while those edges move, so its depth changes by that edge's shift.", "The defect's levels aren't settled, since at a charge of −2 and −3 the whole cell rearranged. Started from the same rearrangement, the perfect supercell gains nothing that matters in PBEsol, so the rearrangement is the defect's own, and reaches too far for this cell.", "The study goes on without counting those runs of the defect, so none of the numbers below is settled. That leaves no calculated state at a charge of −2 and −3, though one there may be stable. It may lie far lower, so any formation energy below may be far too high, and any charge beyond those that were calculated is a guess. As the Fermi level rises through the gap, the defect's charge goes from +1 to 0, then −1. (+1/0) isn't settled: it comes out 1.56 eV above the valence-band top and 4.01 eV below the conduction-band bottom, but would move towards the trapped hole's level by as much as that one is too deep. The crossing (+1/−1) doesn't depend on that, and lies 2.02 eV above the valence-band top. (0/−1) lies 2.49 eV above the valence-band top and 3.08 eV below the conduction-band bottom: its hole traps itself on and around one As (one with 4 N neighbours). That comes from the closed shell's own orbital, counted from the band edge, which avoids the self-interaction that spreads such a carrier. This level moves with that edge, so HSE06's shift is no part of its depth. In our tests a carrier that spreads this far over its neighbours came out 0.2 to 0.3 eV too deep in a cell of the usual size.", "At a charge of +1, it has 4 N at 1.76 Å, where Si had 4 N at 1.68 Å, and 4 N atoms have moved 0.7 to 0.8 Å off their sites. At a charge of −1, it has 4 N at 1.86 to 2.17 Å, where Si had 4 N at 1.68 Å, and lies 0.3 Å off the site, and 2 N atoms have moved 1.1 Å off their sites. At a charge of 0 the defect has the trapped hole. 26% of its orbital is on one As, with 53% in all on four N nearby. The As's 4 bonds to N, of 1.86 to 2.17 Å, shorten by between 0.04 and 0.17 Å.", "Formation energy, not settled: 2.01 eV with the Fermi level in mid-gap (0.75 eV at the valence-band top and −0.77 eV at the conduction-band bottom), with chemical potentials, counted from the elements at 0 K, of 0.00 eV for As and −2.99 eV for Si, in equilibrium with elemental As, elemental C and solid Si₃N₄ from the Materials Project. By these energies the crystal can't form from N₂ at 1000 K and 1 bar (−1.03 eV for N), so, of the growths that its competing phases allow, the one that needs the least of that gas is taken, whether or not it is the best. Where the energy is below zero, the defect would form until it had moved the Fermi level. These energies put the crystal 216 meV per atom above its competing phases of other formulas, so it is taken as level with them, which narrows the chemical potentials' range or fixes them.", "At a charge of 0 the defect can capture an electron from the conduction-band bottom, which frees 3.08 eV. Its luminescence isn't settled, since its levels aren't, so these numbers are only for information. The atoms then move, by 2.3 amu^½ Å in mass-weighted distance, and give 1.04 eV to phonons, so the emission peaks at 2.03 eV. Of that relaxation, 0.34 eV is the correction for the cell's size, mostly for the ions' polarisation beyond it. The motion and its forces are only those within the cell. By the forces that set off that motion, the phonons' mean energy is 124 meV, and so the Huang–Rhys factor is 8.4. That makes the band 0.85 eV wide at half its height in the cold, and 0.85 eV at 300 K. The two states' parabolas cross 0.99 eV up, which is the classical barrier to capture without light. Any error in HSE06's gap passes into these energies.", "At a charge of −2 and −3 at least one starting structure didn't settle, or rearranged the whole cell, and is left out.", "These further numbers aren't settled. States at a charge of −2 and −3 aren't counted, since the whole cell rearranged. If they are counted, then by r²SCAN's own states, at +1, 0, −1, −2 and −3, without the trapped one, (−1/−3) lies 0.76 eV below the conduction-band bottom, and the uncounted state at a charge of −2 misses being stable by 0.30 eV."]}, "run_times": {"this_property": ["Our DFT code, r²SCAN single point (14 atoms, 32 k-points): 8 s on 4 vCPUs (Intel Xeon Platinum 8375C).", "Our DFT code, HSE06 single point with band energies (14 atoms, 3×3×3 k-mesh, bands at 5 k-points): 19 s on 16 vCPUs (AMD EPYC).", "Our DFT code, r²SCAN single point with band energies (14 atoms, 54 k-points, bands at 4 k-points): 4 s on 4 vCPUs (Intel Xeon 6975P-C).", "Our DFT code, r²SCAN DFPT Γ-point phonons, permittivity and Born charges with their ground state (14 atoms, 32 k-points, further k-points of its own for the field's response): 32 s on 4 vCPUs (Intel Xeon 6975P-C).", "pydefect, finite-size charge corrections, 27 runs: 2 to 4 s each on 4 vCPUs (AMD EPYC), summing to 70 s.", "Its runs, timed or not, include those on the perfect crystal, and any on an element, but not those behind its hull of competing phases."]}}